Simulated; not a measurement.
{"formula": "RbNaTaBr6", "space_group": "P-31c", "property": "relaxed structure and formation energy", "method": {"name": "r²SCAN+rVV10", "program": "dft"}, "notes": ["The values with spin–orbit coupling rest on a further run, with no atom moved and the spins started along c. All the others leave it out.", "The hull is built from a list of measured and predicted phases of these elements, in the same method. Most of those were relaxed by a learned potential and then loosely by DFT, which in a few left the potential's cell as it was.", "In our tests the cohesive energies of 22 transition metals missed by 0.4 eV per atom on average, and a compound carries its elements' errors in proportion.", "The formation energy is relative to bcc Rb, bcc Na, bcc Ta and solid Br₂.", "Our list of phases has no other structure of this formula, so none was compared.", "Without a U, the gap in r²SCAN+rVV10 of a compound with moments on an open d shell can be several times too narrow.", "The magnetic orders were compared without spin–orbit coupling, which is strong on Ta, and can change which is lowest.", "r²SCAN+rVV10 can choose the wrong magnetic order, or give one to a crystal that really has none."], "caution": "Some of these results are doubtful; see the notes after them.", "values": {"formation_energy_eV_per_atom": -1.363, "energy_above_hull_meV_per_atom": 91, "cohesive_energy_eV_per_atom": 3.5, "band_gap_eV": 0.33, "gap_is_direct": false, "least_direct_gap_eV": 0.38, "density_g_per_cm3": 4.01, "volume_Å3_per_atom": 35.38, "magnetic_order": "ferromagnetic", "kind_of_order_is_decided_in_this_method": false, "net_moment_μB_per_formula_unit": 1.0, "formation_energy_with_spin_orbit_eV_per_atom": -1.362, "band_gap_with_spin_orbit_eV": 0.33, "dimensions_of_bonding": 3, "is_polar": false, "nearest_neighbours_Å": {"Ta–Br": 2.57, "Na–Br": 2.92, "Rb–Br": 3.35}, "neighbours": {"Rb": "6 Br at 3.35 Å [RbBr₆ octahedron]", "Na": "6 Br at 2.92 Å [NaBr₆ octahedron, angles 75 to 96°]", "Ta": "6 Br at 2.57 Å [TaBr₆ octahedron, angles 87 to 95°]", "Br": "1 Ta at 2.57 Å, 1 Na at 2.92 Å and 1 Rb at 3.35 Å"}, "lowest_mixture_of_other_formulas": [{"formula": "RbTaBr6", "space_group": "C2/c", "share_of_atoms": 0.494, "formation_energy_eV_per_atom": -1.334, "structure_is_from": "OQMD"}, {"formula": "NaBr", "space_group": "Fm-3m", "share_of_atoms": 0.222, "formation_energy_eV_per_atom": -1.8, "structure_is_from": "the Materials Project"}, {"formula": "Rb2Ta3Br9", "space_group": "C2/m", "share_of_atoms": 0.173, "formation_energy_eV_per_atom": -1.317, "structure_is_from": "Alexandria"}, {"formula": "Rb2TaBr6", "space_group": "C2/m", "share_of_atoms": 0.111, "formation_energy_eV_per_atom": -1.508, "structure_is_from": "OQMD"}], "energy_above_that_mixture_meV_per_atom": 91}, "structure": {"cell": {"a": 7.229, "c": 14.07}, "sites": [["Rb", "2b", 0, 0, 0], ["Na", "2c", "1/3", "2/3", 0.25], ["Ta", "2d", "2/3", "1/3", 0.25], ["Br", "12i", 0.0361, 0.3879, 0.6428]], "relaxed_in": "r²SCAN+rVV10", "before_relaxation": {"source": "a calculated one from the Alexandria database", "space_group": "P-31c", "cell": {"a": 7.42, "c": 14.638}, "sites": [["Rb", "2b", 0, 0, 0], ["Na", "2c", "1/3", "2/3", 0.25], ["Ta", "2d", "2/3", "1/3", 0.25], ["Br", "12i", 0.0418, 0.3911, 0.6471]]}}, "notes_on_the_results": {"notes": ["DFT reaches this structure both by itself and after a learned potential has taken the relaxation's first steps. No distortion of lower symmetry was looked for, except any that an order of spins or orbitals brings, so the crystal may be unstable against one.", "Through its 6 Br, Na shares edges with 3 Ta. Through its 6 Br, Ta shares edges with 3 Na. That count leaves out Rb.", "The magnetic order is undecided, since the lowest states are too close to rank with confidence. The spins lie 7.2 Å or more apart and hardly couple, so they would be paramagnetic at all but the lowest temperatures.", "A distortion to a lower symmetry strains the crystal by up to 0.5% and shifts atoms by up to 0.04 Å, which is averaged out in the structure that is given. Before that averaging, Ta has 6 Br (2 at 2.56, 2 at 2.58 and 2 at 2.59 Å).", "The band gap is indirect, from M to Γ. Both edges of the gap belong to the majority spin. The least direct gap within one spin lies at M."], "on_the_method": {"known_error": "On compounds with a large volume per atom in our tests, it missed measured formation enthalpies by 0.06 eV per atom and volumes by 1.7% on average. Its competing phases and elements may have used any of our builds. Put on one zero, their energies agreed within 0.13 meV per atom in nine of ten, but about one magnetic run in fifty ended in another state."}}, "run_times": {"relaxation_and_ground_state": ["The learned potential PET-MAD, first guess at the structure, which DFT may not use (18 atoms): 13 s on 4 vCPUs (AMD EPYC).", "r²SCAN+rVV10 single point, 4 runs (spin-polarised): from 13 s to 30 s (both of those: 18 atoms, 32 k-points, light settings) on 16 vCPUs (Intel Xeon), summing to 97 s.", "r²SCAN+rVV10 single point (18 atoms, 18 k-points, spin-polarised): 2.0 min on 4 vCPUs (Intel Xeon).", "r²SCAN+rVV10 relaxation, 4 runs (18 atoms, spin-polarised): from 67 s (75 k-points, 2 steps) to 7.5 min (75 k-points, 11 steps) on 16 vCPUs (Intel Xeon), summing to 12 min.", "r²SCAN+rVV10 single point (18 atoms, 32 k-points, light settings): 37 s on 4 vCPUs (Intel Xeon).", "r²SCAN+rVV10 single point, 16 runs (spin-polarised): from 8 s (18 atoms, 24 k-points, light settings) to 91 s (36 atoms, 45 k-points) on 16 vCPUs (Intel Xeon), summing to 7.1 min.", "r²SCAN+rVV10 relaxation, 3 runs (spin-polarised): from 39 s (18 atoms, 32 k-points, 8 steps) to 5.9 min (36 atoms, 15 k-points, 20 steps) on 16 vCPUs (Intel Xeon), summing to 10 min.", "r²SCAN+rVV10 single point with band energies, 3 runs (18 atoms, spin-polarised): from 25 s (60 k-points, bands at 10 k-points) to 51 s (24 k-points, bands at 13 k-points) on 16 vCPUs (Intel Xeon), summing to 1.9 min.", "r²SCAN+rVV10+SOC single point with band energies (18 atoms, 24 k-points, bands at 13 k-points): 54 s on 16 vCPUs (Intel Xeon).", "Together these used 9.2 vCPU-hours."]}}